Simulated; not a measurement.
{"formula": "La5Ag2Ga2", "space_group": "Cmce", "property": "relaxed structure and formation energy", "method": {"name": "r²SCAN", "program": "dft", "known_error": "On alloys and other crystals with few anions or none in our tests, it missed measured formation enthalpies by 0.05 eV per atom and volumes by 1.5% on average. Its competing phases and elements may have used any of our builds. Put on one zero, their energies agreed within 0.13 meV per atom in nine of ten, but about one magnetic run in fifty ended in another state."}, "notes": ["A learned potential took the relaxation's first steps, and DFT finished it. No distortion of lower symmetry was looked for, except any that an order of spins or orbitals brings, so the crystal may be unstable against one.", "The hull is built from a list of measured and predicted phases of these elements, in the same method. Most of those were relaxed by a learned potential and then loosely by DFT, which in a few left the potential's cell as it was.", "In our tests the cohesive energies of 22 transition metals missed by 0.4 eV per atom on average, and a compound carries its elements' errors in proportion.", "The states at the Fermi level are averaged over about 0.1 eV.", "A label such as La1 counts that element's sites, in the structure's order.", "The formation energy is relative to double hcp La, fcc Ag and α-Ga.", "Our list of phases has no other structure of this formula, so none was compared."], "values": {"formation_energy_eV_per_atom": -0.393, "energy_above_hull_meV_per_atom": 50, "cohesive_energy_eV_per_atom": 3.85, "band_gap_eV": 0.0, "states_at_fermi_level_per_eV_per_atom": 1.16, "unenhanced_sommerfeld_coefficient_mJ_per_K2_per_mol_of_atoms": 2.74, "density_g_per_cm3": 6.53, "volume_Å3_per_atom": 29.67, "magnetic_order": "none", "dimensions_of_bonding": 3, "is_polar": false, "nearest_neighbours_Å": {"Ga–Ga": 2.57, "La–Ag": 3.18, "La–Ga": 3.2}, "neighbours": {"La1": "4 Ga (2 at 3.20 and 2 at 3.21 Å), 2 Ag at 3.58 Å and 8 La (4 at 3.71 and 4 at 3.74 Å)", "La2": "3 Ag (1 at 3.18, 1 at 3.21 and 1 at 3.23 Å), 3 Ga (1 at 3.28, 1 at 3.31 and 1 at 3.35 Å) and 8 La at 3.71 to 4.16 Å", "Ag": "7 La at 3.18 to 3.58 Å", "Ga": "1 Ga at 2.57 Å and 8 La at 3.20 to 3.35 Å"}, "lowest_mixture_of_other_formulas": [{"formula": "La5Ga3", "space_group": "P4/ncc", "share_of_atoms": 0.444, "formation_energy_eV_per_atom": -0.557, "structure_is_from": "the Materials Project"}, {"formula": "LaAg", "space_group": "Pnma", "share_of_atoms": 0.444, "formation_energy_eV_per_atom": -0.268, "structure_is_by_analogy": true}, {"formula": "LaGa", "space_group": "Cmcm", "share_of_atoms": 0.111, "formation_energy_eV_per_atom": -0.69, "structure_is_from": "the Materials Project"}], "energy_above_that_mixture_meV_per_atom": 50}, "structure": {"cell": {"a": 16.81, "b": 7.999, "c": 7.944}, "sites": [["La", "4a", 0, 0, 0], ["La", "16g", 0.1373, 0.1816, 0.3226], ["Ag", "8d", 0.213, 0, 0], ["Ga", "8f", 0, 0.1144, 0.6134]], "relaxed_in": "r²SCAN", "before_relaxation": {"source": "a calculated one from the Alexandria database", "space_group": "Cmce", "cell": {"a": 16.913, "b": 8.049, "c": 7.859}, "sites": [["La", "4a", 0, 0, 0], ["La", "16g", 0.1365, 0.1828, 0.3226], ["Ag", "8d", 0.2144, 0, 0], ["Ga", "8f", 0, 0.1166, 0.6135]]}}, "notes_on_the_results": {"notes": ["No lower state came from starting with parallel or opposed spins."]}, "run_times": {"relaxation_and_ground_state": ["The learned potential PET-MAD, first guess at the structure, which DFT may not use (18 atoms): 16 s on 4 vCPUs (AMD EPYC).", "r²SCAN single point, 3 runs (18 atoms): from 57 s (96 k-points, light settings) to 87 s (16 k-points, spin-polarised) on 4 vCPUs (Intel Xeon), summing to 3.4 min.", "r²SCAN single point, 10 runs: from 29 s to 91 s (both of those: 18 atoms, 90 k-points, spin-polarised, light settings) on 16 vCPUs (Intel Xeon), summing to 7.7 min.", "r²SCAN relaxation (18 atoms, 90 k-points, 6 steps): 34 s on 16 vCPUs (Intel Xeon).", "r²SCAN single point with band energies (18 atoms, 90 k-points, bands at 96 k-points): 53 s on 16 vCPUs (Intel Xeon).", "Together these used 2.7 vCPU-hours."]}}